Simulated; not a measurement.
{"formula": "Sc3FeC4", "space_group": "Immm", "property": "plasma frequency and Fermi velocity", "method": {"name": "r²SCAN", "program": "The DFT code and BoltzTraP2 26.3.1", "known_error": "In our tests on 28 metals, its plasma frequencies missed the measured ones by 13% in the median and were mostly too high, most of all in the magnets Fe and FeSn, at 1.7 and 2.6 times the measured."}, "notes": ["BoltzTraP2 interpolated the bands from 845 irreducible k-points. The sums over the Fermi surface are at 300 K, without spin–orbit coupling, averaged over magnetic domains. The plasma frequency is Drude's, unscreened. All electrons are taken to have one mean free path λ, which isn't calculated. Correlations that make electrons heavier are left out.", "These are the figures of the magnetic order that is given, and can change much with that order.", "The remaining notes are on the crystal's structure and ground state.", "r²SCAN can give a metal moments that are too large, or that the real one lacks, and can choose the wrong order."], "values": {"plasma_frequency_eV": 2.13, "rms_fermi_velocity_1e5_m_per_s": 2.14, "resistivity_times_mean_free_path_1e-16_ohm_m2": 28.8, "lowest_plasma_frequency_eV": 1.53, "highest_plasma_frequency_eV": 2.61, "resistivity_times_mean_free_path_along_best_axis_1e-16_ohm_m2": 21.4, "resistivity_times_mean_free_path_along_worst_axis_1e-16_ohm_m2": 44.8}, "structure": {"cell": {"a": 3.448, "b": 4.375, "c": 11.918}, "sites": [["Sc", "2a", 0, 0, 0], ["Sc", "4j", 0.5, 0, 0.3115], ["Fe", "2c", 0.5, 0.5, 0], ["C", "8l", 0, 0.3336, 0.3762]], "relaxed_in": "r²SCAN", "starting_structure": "a measured one from the Crystallography Open Database"}, "ground_state": {"method": "r²SCAN", "program": "dft", "energy_above_hull_meV_per_atom": 0, "magnetic_order": "antiferromagnetic"}, "notes_on_the_results": {"notes": ["The plasma frequency is 2.61 eV along b, 2.13 along a and 1.53 along c, with a root mean square of 2.13.", "The resistivity times λ is 21.4 × 10⁻¹⁶ Ω m² along b, 28.5 along a and 44.8 along c, with a harmonic mean of 28.8."]}, "run_times": {"this_property": ["r²SCAN single point with band energies, 6 runs (16 atoms, 576 k-points, spin-polarised): from 40 s (bands at 138 k-points) to 82 s (bands at 422 k-points) on 16 vCPUs (AMD EPYC), summing to 5.6 min.", "BoltzTraP2, band interpolation and Boltzmann transport, 3 runs (16 atoms, 12 bands): from 3 s (138 irreducible k-points) to 6 s (845 irreducible k-points) on 4 vCPUs (Intel Xeon), summing to 13 s.", "Together these used 91 vCPU-minutes."]}}